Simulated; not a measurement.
{"formula": "BaYAgF6", "space_group": "P-31c", "property": "orbital make-up of the electronic states", "method": {"name": "r²SCAN, with Löwdin's projections of the states", "program": "our DFT code", "known_error": "In our tests on 61 crystals, our DFT code and VASP agreed within 0.05 eV on a centre and 1 point on a share nine times in ten, but another choice of orbitals often changes a share by 10 to 60% of itself, and typically moves a centre by 0.1 eV, or by 0.3 for an early metal's d and 0.7 for a metal's p."}, "notes": ["Our DFT code projects the states on free atoms' orbitals, made orthogonal by Löwdin's method, and our own script averages over energy, so counts and shares are approximate.", "A shell's centre is the mean energy of the middle 80% of its filled states, over all its element's atoms, and its marks are the means around their 10% and 90% points. Its count includes its share of the bonds, so a formally empty shell has one too.", "What a shell has below the lowest energy that is counted, as in the 2s bands of N, O and F, is left out, so its count can be short.", "Energies are from the valence-band top, and states are counted down to −12 eV, or −17 for Ba 5p. A shell may have gaps between its marks, so its centre is a mean and needn't be a level. Weight in a distant band can pull a mark far out, and the centre too.", "The shares of the highest filled and the lowest empty state are means over any states that are degenerate with them. Those within 0.3 eV can differ, since a flatter band nearby can outweigh that state.", "The empty d shell of Ba is projected on for the shares, and not for the counts.", "The d shells of Ba and Y are wide enough to take in part of the neighbours' states, so their weight in the filled states can be too high.", "These states are calculated without spin–orbit coupling, which would split Ba 5p.", "The remaining notes are on the crystal's structure and ground state.", "r²SCAN puts Cu's and Ag's filled d levels too high, so such a compound's gap is typically 1 to 2 eV too narrow, and can close."], "caution": "Some of these results are doubtful; see the notes after them.", "structure": {"cell": {"a": 6.034, "c": 11.057}, "sites": [["Ag", "2c", "1/3", "2/3", 0.25], ["Ba", "2b", 0, 0, 0], ["Y", "2d", "2/3", "1/3", 0.25], ["F", "12i", 0.0359, 0.3664, 0.6393]], "relaxed_in": "r²SCAN", "starting_structure": "a calculated one from the Alexandria database"}, "values": {"filled_shells": {"Ag 4d": {"electrons_per_atom": 10.0, "centre_eV": -0.61, "lower_mark_eV": -2.4, "upper_mark_eV": 0.0}, "Ba 5p": {"electrons_per_atom": 5.9, "centre_eV": -10.61, "lower_mark_eV": -10.6, "upper_mark_eV": -9.5}, "Y 4d": {"electrons_per_atom": 1.0, "centre_eV": -4.01, "lower_mark_eV": -4.3, "upper_mark_eV": -3.4}, "F 2p": {"electrons_per_atom": 5.7, "centre_eV": -3.4, "lower_mark_eV": -4.2, "upper_mark_eV": -2.7}}, "shares_within_0.3_eV_of_the_valence_band_top_percent": {"Ag 4d": 81, "F 2p": 18, "the rest": 1}, "shares_within_0.3_eV_of_the_conduction_band_bottom_percent": {"F 2p": 4, "the rest": 95}, "shares_of_the_highest_filled_state_percent": {"Ag 4d": 80, "F 2p": 19, "the rest": 1}, "shares_of_the_lowest_empty_state_percent": {"F 2p": 3, "the rest": 97}}, "ground_state": {"method": "r²SCAN", "program": "our DFT code", "energy_above_hull_meV_per_atom": 131, "magnetic_order": "none"}, "notes_on_the_results": {"notes": ["The highest energy at which Ba 5p holds most of the states is −10.55 eV, and the next band begins 6.15 eV above that.", "The rest of the states lies in shells that aren't named, such as most elements' outer s, or in no orbital, as between the atoms. At the conduction-band bottom it is so large that the named shells are a poor description. Most metals' empty p shells aren't projected on, so their neighbours' counts and shares take in part of that weight."]}, "run_times": {"this_property": ["Our DFT code, r²SCAN single point with density of states, 2 runs (18 atoms, 75 k-points, 605-point k-mesh for the density of states): 22 s each on 16 vCPUs (AMD EPYC).", "Of these, the runs added for the analysis of the shells (methods run: r²SCAN) used 5.9 vCPU-minutes.", "Of these, the runs added for the analysis of the band edges (methods run: r²SCAN) used 5.9 vCPU-minutes.", "A calculation may also rest on runs that weren't added for it."]}}